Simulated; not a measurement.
{"formula": "CaMgSi2O6", "space_group": "C2/c", "property": "band gap under pressure", "method": {"name": "r²SCAN, from cells of slightly less and more volume with the shape and atoms relaxed, at 0 K", "program": "dft", "known_error": "In our tests of r²SCAN on nine mostly stiff crystals without moments, the gap's dE/d ln V was on average 1.0 eV from the measured one and its dE/dP 7 meV per GPa, though a soft crystal's error per GPa can be many times that."}, "notes": ["The remaining notes are on the crystal's structure and ground state.", "A crystal with this formula and space group has been made, but this one began from another, predicted structure, and needn't have the same arrangement of atoms.", "The gap in r²SCAN is typically 20 to 30% too narrow, by our tests."], "caution": "The crystal's structure or ground state is in some doubt; see the notes after the results.", "values": {"gap_slope_with_pressure_meV_per_GPa": null, "gap_slope_with_log_volume_eV": null, "least_direct_gap_slope_with_log_volume_eV": null, "hydrostatic_bulk_modulus_GPa": null}, "structure": {"cell": {"a": 10.012, "b": 9.7, "c": 5.506, "beta": 110.85}, "sites": [["Ca", "4e", 0, 0.107, 0.25], ["Mg", "4e", 0, 0.7601, 0.25], ["Si", "8f", 0.1996, 0.417, 0.1986], ["O", "8f", 0.1142, 0.2751, 0.1115], ["O", "8f", 0.1272, 0.096, 0.6861], ["O", "8f", 0.1547, 0.4883, 0.4313]], "relaxed_in": "r²SCAN", "starting_structure": "a calculated one from the Open Quantum Materials Database"}, "ground_state": {"method": "r²SCAN", "program": "dft", "energy_above_hull_meV_per_atom": 80, "band_gap_eV": 5.37, "magnetic_order": "none"}, "notes_on_the_results": {"notes": ["Under pressure the structure rearranges, with atoms moving by up to 0.14 Å, so the numbers that follow may be far off, and don't count as results. With 2% less and more volume (steps of 0.02 in ln V), and the shape and atoms relaxed, the pressure changes by +1.55 and −1.51 GPa, which is a bulk modulus of 76.6 GPa. Each 1% of volume changes a by 0.76%, b by 0.12% and c by 0.37%, and the angles too. The r²SCAN gap changes by +87 meV when squeezed and by −126 meV when stretched. Those make no single slope, as the top of the valence bands moves to another k-point when squeezed. The squeezed side alone gives a dE/d ln V of −4.35 eV and the stretched side −6.32, and neither counts as a result. The least direct gap changes by +136 meV when squeezed and by −126 meV when stretched, so its dE/d ln V is −6.55 eV and its dE/dP is 85.6 meV per GPa.", "The remaining notes are on the crystal's structure and ground state.", "The crystal's relaxation moved far from the starting structure.", "The crystal lies 80 meV per atom above another structure of this formula, a measured one (COD 1000007) in space group C2/c too but with its atoms arranged differently."]}, "run_times": {"this_property": ["r²SCAN relaxation in a fixed cell, 9 runs (20 atoms, 168 k-points): from 10 s (1 step) to 28 s (6 steps) on 16 vCPUs (AMD EPYC), summing to 2.8 min.", "r²SCAN single point with band energies, 3 runs (20 atoms): from 7 s (40 k-points, bands at 61 k-points) to 10 s (36 k-points, bands at 60 k-points) on 16 vCPUs (AMD EPYC), summing to 24 s.", "Together these used 51 vCPU-minutes."]}}